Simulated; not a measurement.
{"formula": "Hf3Ni3Bi4", "space_group": "I-43d", "property": "relaxed structure and formation energy", "method": {"name": "r²SCAN", "program": "dft", "known_error": "On compounds other than oxides and halides in our tests, it missed measured formation enthalpies by 0.06 eV per atom and volumes by 1.6% on average. Its competing phases and elements may have used any of our builds. Put on one zero, their energies agreed within 0.13 meV per atom in nine of ten, but about one magnetic run in fifty ended in another state."}, "notes": ["A learned potential took the relaxation's first steps, and DFT finished it. No distortion of lower symmetry was looked for, except any that an order of spins or orbitals brings, so the crystal may be unstable against one.", "The values with spin–orbit coupling rest on a further run, with no atom moved. All the others leave it out. In our tests on four compounds of Pb, formation energies lay 0.12 eV per atom below measured enthalpies on average without the coupling, and 0.03 below with it.", "The hull is built from a list of measured and predicted phases of these elements, in the same method. Most of those were relaxed by a learned potential and then loosely by DFT, which in a few left the potential's cell as it was.", "In our tests the cohesive energies of 22 transition metals missed by 0.4 eV per atom on average, and a compound carries its elements' errors in proportion.", "Without spin–orbit coupling, which lowers free atoms of Tl, Pb, Bi and Po, the cohesive energy is too high.", "The formation energy is relative to hcp Hf, ferromagnetic fcc Ni and rhombohedral Bi.", "Our list of phases has no other structure of this formula, so none was compared.", "With spin–orbit coupling a gap in r²SCAN is usually too narrow, so it needn't be nearer the real one than the gap without."], "caution": "Some of these results are doubtful; see the notes after them.", "values": {"formation_energy_eV_per_atom": -0.244, "energy_above_hull_meV_per_atom": 110, "cohesive_energy_eV_per_atom": 4.46, "band_gap_eV": 0.71, "gap_is_direct": false, "least_direct_gap_eV": 0.86, "density_g_per_cm3": 12.91, "volume_Å3_per_atom": 19.91, "magnetic_order": "none", "formation_energy_with_spin_orbit_eV_per_atom": -0.193, "band_gap_with_spin_orbit_eV": 0.58, "least_direct_gap_with_spin_orbit_eV": 0.69, "dimensions_of_bonding": 3, "is_polar": false, "nearest_neighbours_Å": {"Ni–Bi": 2.59, "Hf–Ni": 2.84}, "neighbours": {"Hf": "4 Ni at 2.84 Å and 8 Bi (4 at 3.20 and 4 at 3.22 Å)", "Ni": "4 Bi at 2.59 Å and 4 Hf at 2.84 Å", "Bi": "3 Ni at 2.59 Å and 6 Hf (3 at 3.20 and 3 at 3.22 Å)"}, "shortest_distances_of_other_pairs_Å": {"Bi–Bi": 3.45}, "lowest_mixture_of_other_formulas": [{"formula": "HfNiBi", "space_group": "Pmma", "share_of_atoms": 0.9, "formation_energy_eV_per_atom": -0.393, "structure_is_from": "Alexandria"}, {"formula": "Bi", "share_of_atoms": 0.1}], "energy_above_that_mixture_meV_per_atom": 110}, "structure": {"cell": {"a": 9.269}, "sites": [["Hf", "12a", 0.375, 0, 0.25], ["Ni", "12b", 0.875, 0, 0.25], ["Bi", "16c", 0.0843, 0.0843, 0.0843]], "relaxed_in": "r²SCAN", "before_relaxation": {"source": "a calculated one from the Open Quantum Materials Database", "space_group": "I-43d", "cell": {"a": 9.317}, "sites": [["Hf", "12a", 0.375, 0, 0.25], ["Ni", "12b", 0.875, 0, 0.25], ["Bi", "16c", 0.0856, 0.0856, 0.0856]]}}, "notes_on_the_results": {"notes": ["No moments survive from a start with parallel spins.", "The band gap is indirect, from a point near k = (0.37, 0.11, 0.11) to Γ. At their nearest, the two edges' k-points lie 0.27 Å⁻¹ apart. The least direct gap lies at a point near k = (0.29, 0, 0). Here k is in the reciprocal axes of the conventional cell.", "Spin–orbit coupling changes the gap by at most a third, and on average narrows the direct gaps by under a third of the least one, so the bands are taken not to be inverted by it. Its band edges weren't searched for again with spin–orbit coupling, so its gap with that may be too wide.", "Spin–orbit coupling narrows the gap in r²SCAN little, if at all. In our tests on such compounds of Pb, Bi or Po, that gap was typically 20 to 30% narrower than HSE06's, which may itself be too wide."]}, "run_times": {"relaxation_and_ground_state": ["The learned potential PET-OMat, first guess at the structure, which DFT may not use (20 atoms): 8 s on 4 vCPUs (Intel Xeon).", "r²SCAN single point, 4 runs (20 atoms): from 16 s (3×3×3 k-mesh) to 51 s (128 k-points) on 4 vCPUs (Intel Xeon), summing to 2.2 min.", "r²SCAN relaxation (20 atoms, 4×4×4 k-mesh, 4 steps): 11 s on 16 vCPUs (Intel Xeon).", "r²SCAN single point with band energies (20 atoms, 4×4×4 k-mesh, bands at 33 k-points): 33 s on 16 vCPUs (Intel Xeon).", "r²SCAN single point with band energies, 2 runs (20 atoms, 4×4×4 k-mesh): 58 s (bands at 12 k-points) and 85 s (bands at 21 k-points) on 4 vCPUs (Intel Xeon).", "r²SCAN+SOC single point with band energies (20 atoms, 3×3×3 k-mesh, bands at 11 k-points): 48 s on 16 vCPUs (Intel Xeon).", "Together these used 44 vCPU-minutes."]}}